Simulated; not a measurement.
{"formula": "Sr2ZnSnS5", "space_group": "Cmc2_1", "property": "Mössbauer parameters", "of": {"nucleus": "119Sn"}, "method": {"name": "r²SCAN", "program": "dft", "known_error": "In our tests its isomer shifts missed 27 measured ones by 0.12 mm/s on average, and its splittings were typically a quarter off, and too large for tin(II)."}, "notes": ["The parameters are for atoms at rest. Velocities are for the γ ray of 23.87 keV. The splitting has the sign of eQVzz, for the excited level's tabulated quadrupole moment Q of −132 mb (Stone, IAEA, INDC(NDS)-0833, 2021).", "The isomer shift is against CaSnO₃ or SnO₂, from the density at the nucleus by a straight line that is fitted to the measured shifts of 27 sites. How well it ranks similar crystals hasn't been tested.", "Spin–orbit coupling is left out, which can move the gradients at and beside Sn. In our tests it moved some heavy elements' by next to nothing, and Bi's in Bi₂Se₃ by over half."], "values": {"sites": {"Sn": {"isomer_shift_mm_per_s": 1.18, "quadrupole_splitting_mm_per_s": 0.71, "Vzz_1e21_V_per_m2": -8.42, "asymmetry": 0.36, "Vzz_axis": "towards a neighbouring S"}}}, "structure": {"cell": {"a": 3.918, "b": 17.262, "c": 12.41}, "sites": [["Sr", "4a", 0, 0.1022, 0], ["Sr", "4a", 0, 0.1266, 0.3679], ["Zn", "4a", 0, 0.4403, 0.2404], ["Sn", "4a", 0, 0.215, 0.6543], ["S", "4a", 0, 0.0655, 0.6369], ["S", "4a", 0, 0.278, 0.0125], ["S", "4a", 0, 0.3017, 0.2956], ["S", "4a", 0, 0.3582, 0.6772], ["S", "4a", 0, 0.4983, 0.9002]], "relaxed_in": "r²SCAN", "starting_structure": "a calculated one from the Alexandria database"}, "ground_state": {"method": "r²SCAN", "program": "dft", "energy_above_hull_meV_per_atom": 44, "magnetic_order": "none"}, "notes_on_the_results": {"notes": ["By Löwdin's projections, Sn's valence shell holds 1.16 s and 1.95 p electrons, of which the p orbital along the axis of Vzz holds 0.67 electrons, and the two across it 0.64 each on average. These counts move charge from anions to cations, so they compare only between sites with like neighbours, and to about 0.03 electron. In our tests an imbalance of under 0.2 electron followed the gradient poorly. In a few test crystals an s electron was worth about +3.6 mm/s of shift, and a p electron −0.4.", "The remaining notes are on the crystal's structure and ground state.", "At its size, the gap in r²SCAN is typically 20 to 40% too narrow, by our tests, and can be under half the real one."]}, "run_times": {"this_property": ["r²SCAN single point with electric field gradients (18 atoms, 120 k-points): 27 s on 4 vCPUs (AMD EPYC).", "r²SCAN single point (18 atoms, 120 k-points): 54 s on 4 vCPUs (AMD EPYC).", "Together these used 5.4 vCPU-minutes."]}}